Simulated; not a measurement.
{"formula": "Ca2AuSb", "space_group": "Fm-3m", "property": "relaxed structure and formation energy", "method": {"name": "r²SCAN+rVV10", "program": "our DFT code", "known_error": "On compounds with a large volume per atom in our tests, it missed measured formation enthalpies by 0.06 eV per atom and volumes by 1.7% on average. Its competing phases and elements may have used one too. Put on one zero, their energies agreed within 0.13 meV per atom in nine of ten, but about one magnetic run in fifty ended in another state."}, "notes": ["A learned potential took the relaxation's first steps, and DFT finished it. No distortion of lower symmetry was looked for, except any that an order of spins or orbitals brings, so the crystal may be unstable against one.", "The values with spin–orbit coupling rest on a further run, with no atom moved. All the others leave it out. In our tests on six compounds, our DFT code and VASP differed by 0.01 eV per atom on average in the coupling's effect on the formation energy.", "The hull is built from a list of measured and predicted phases of these elements, in the same method. Most of those were relaxed by a learned potential and then loosely by DFT, which in a few left the potential's cell as it was.", "In our tests the cohesive energies of 22 transition metals missed by 0.4 eV per atom on average, and a compound carries its elements' errors in proportion.", "The formation energy is relative to fcc Ca, fcc Au and rhombohedral Sb.", "The relaxed crystal is itself among the listed phases, one from the Materials Project.", "Its two gaps alone don't show whether spin–orbit coupling has inverted the bands.", "Without spin–orbit coupling, a narrow gap in r²SCAN+rVV10 of a compound of Sb, Te, Hg or Tl can be too wide as well as too narrow.", "With spin–orbit coupling a gap in r²SCAN+rVV10 is usually too narrow, unless the bands are inverted, so it needn't be nearer the real one than the gap without."], "caution": "Some of these results are doubtful; see the notes after them.", "structure": {"cell": {"a": 7.446}, "sites": [["Ca", "8c", 0.25, 0.25, 0.25], ["Au", "4a", 0, 0, 0], ["Sb", "4b", 0.5, 0.5, 0.5]], "relaxed_in": "r²SCAN+rVV10", "before_relaxation": {"source": "a calculated one from the Open Quantum Materials Database", "space_group": "Fm-3m", "cell": {"a": 7.494}, "sites": [["Ca", "8c", 0.25, 0.25, 0.25], ["Au", "4a", 0, 0, 0], ["Sb", "4b", 0.5, 0.5, 0.5]]}}, "values": {"formation_energy_eV_per_atom": -1.011, "energy_above_hull_meV_per_atom": 43, "cohesive_energy_eV_per_atom": 3.77, "band_gap_eV": 0.48, "gap_is_direct": true, "least_direct_gap_eV": 0.48, "density_g_per_cm3": 6.42, "volume_Å3_per_atom": 25.8, "magnetic_order": "none", "formation_energy_with_spin_orbit_eV_per_atom": -0.997, "band_gap_with_spin_orbit_eV": 0.1, "least_direct_gap_with_spin_orbit_eV": 0.1, "dimensions_of_bonding": 3, "is_polar": false, "nearest_neighbours_Å": {"Ca–Au": 3.22, "Ca–Sb": 3.22}, "neighbours": {"Ca": "4 Sb at 3.22 Å, 4 Au at 3.22 Å and 6 Ca at 3.72 Å", "Au": "8 Ca at 3.22 Å [cube]", "Sb": "8 Ca at 3.22 Å [cube]"}, "shortest_distances_of_other_pairs_Å": {"Au–Sb": 3.72}, "lowest_mixture_of_other_formulas": [{"formula": "Ca5AuSb3", "space_group": "Cmc2_1", "share_of_atoms": 0.75, "formation_energy_eV_per_atom": -1.164, "structure_is_from": "our own calculations"}, {"formula": "CaAu2", "space_group": "Imma", "share_of_atoms": 0.25, "formation_energy_eV_per_atom": -0.723, "structure_is_from": "the Materials Project"}], "energy_above_that_mixture_meV_per_atom": 43}, "notes_on_the_results": {"notes": ["With a gap as narrow as this crystal's, r²SCAN+rVV10 can put the wrong valley lowest, as it does in Ge.", "Another structure of this formula, one from our own calculations in space group P2_1/m, lies 42 meV per atom below the crystal. That structure has a formation energy of −1.053 eV per atom and 27.0 Å³ per atom, and is listed with 8 atoms in its primitive cell. On its own mesh of k-points, that structure's gap is 0.8 eV in r²SCAN+rVV10 (a full calculation, which looks between those k-points, may find it up to 1 eV narrower, or closed).", "No moments survive from a start with parallel spins.", "The band gap is direct, at L."]}, "run_times": {"relaxation_and_ground_state": ["The learned potential PET-MAD, first guess at the structure, which DFT may not use (4 atoms): 18 s on 4 vCPUs (AMD EPYC).", "Our DFT code, r²SCAN+rVV10 single point, 4 runs (4 atoms): from 4 s (5×5×5 k-mesh, spin-polarised) to 7 s (7×7×7 k-mesh) on 4 vCPUs (AMD EPYC), summing to 21 s.", "Our DFT code, r²SCAN+rVV10 relaxation (4 atoms, 6×6×6 k-mesh, 4 steps): 8 s on 4 vCPUs (AMD EPYC).", "Our DFT code, r²SCAN+rVV10 single point with band energies, 4 runs (4 atoms, 6×6×6 k-mesh): from 5 s (bands at 10 k-points) to 6 s (bands at 7 k-points) on 4 vCPUs (AMD EPYC), summing to 22 s.", "Our DFT code, r²SCAN+rVV10+SOC single point with band energies (4 atoms, 5×5×5 k-mesh, bands at 10 k-points): 8 s on 4 vCPUs (AMD EPYC).", "Our DFT code, r²SCAN+rVV10+SOC single point with band energies (4 atoms, 5×5×5 k-mesh, with a search for the band edges over many further k-points): 6 s on 16 vCPUs (AMD EPYC).", "Together these used 6.7 vCPU-minutes."]}}